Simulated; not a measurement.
{"formula": "La5Fe2Al3", "space_group": "Cmcm", "property": "relaxed structure and formation energy", "method": {"name": "r²SCAN", "program": "dft", "known_error": "On magnetic metals in our tests, it missed measured formation enthalpies by 0.08 eV per atom and volumes by 2% on average. Its competing phases and elements may have used any of our builds. Put on one zero, their energies agreed within 0.13 meV per atom in nine of ten, but about one magnetic run in fifty ended in another state."}, "notes": ["The hull is built from a list of measured and predicted phases of these elements, in the same method. Most of those were relaxed by a learned potential and then loosely by DFT, which in a few left the potential's cell as it was.", "In our tests the cohesive energies of 22 transition metals missed by 0.4 eV per atom on average, and a compound carries its elements' errors in proportion.", "The states at the Fermi level are averaged over about 0.1 eV.", "A label such as La1 counts that element's sites, in the structure's order.", "The formation energy is relative to double hcp La, ferromagnetic bcc Fe and fcc Al.", "Our list of phases has no other structure of this formula, so none was compared.", "r²SCAN puts the magnetic metals Cr, Fe and Co too low in energy beside many of their compounds, so one that has been made can seem unstable, most of all where that element is among its competing phases. In our tests, the formation energies of CoSb, Co₂P, Zr₂Co, HfCo₂, FeGe, FeSi and Cr₃Si lay about 0.1 to 0.2 eV per atom above measured ones, but those of Pt's alloys with Cr or Fe (CrPt₃, FePt, FePt₃ and Fe₃Pt) lay about as far below.", "r²SCAN can give a metal moments that are too large, or that the real one lacks, and can choose the wrong order."], "caution": "Some of these results are doubtful; see the notes after them.", "values": {"formation_energy_eV_per_atom": -0.193, "energy_above_hull_meV_per_atom": 97, "cohesive_energy_eV_per_atom": 4.17, "band_gap_eV": 0.0, "states_at_fermi_level_per_eV_per_atom": 0.79, "unenhanced_sommerfeld_coefficient_mJ_per_K2_per_mol_of_atoms": 1.85, "density_g_per_cm3": 5.54, "volume_Å3_per_atom": 26.58, "magnetic_order": "antiferromagnetic", "kind_of_order_is_decided_in_this_method": true, "net_moment_μB_per_formula_unit": 0.0, "dimensions_of_bonding": 3, "is_polar": false, "nearest_neighbours_Å": {"Fe–Fe": 2.35, "Fe–Al": 2.53, "La–Fe": 2.89, "La–Al": 3.21}, "neighbours": {"La1": "4 Fe (2 at 2.89 and 2 at 3.15 Å) and 6 Al (1 at 3.45, 1 at 3.51 and 4 at 3.57 Å)", "La2": "2 Fe at 3.06 Å, 5 Al (1 at 3.26, 2 at 3.32 and 2 at 3.51 Å) and 7 La at 3.41 to 4.06 Å", "La3": "5 Al (1 at 3.21, 2 at 3.28 and 2 at 3.68 Å), 6 La (2 at 3.41, 2 at 3.63 and 2 at 3.95 Å) and 2 Fe at 3.83 Å", "Fe": "1 Fe at 2.35 Å, 3 Al (2 at 2.53 and 1 at 2.55 Å) and 4 La (1 at 2.89, 2 at 3.06 and 1 at 3.15 Å)", "Al1": "2 Fe at 2.55 Å (110° apart) and 8 La at 3.21 to 3.51 Å", "Al2": "2 Fe at 2.53 Å (55° apart) and 9 La at 3.26 to 3.68 Å"}, "lowest_mixture_of_other_formulas": [{"formula": "La3Al", "space_group": "P6_3/mmc", "share_of_atoms": 0.4, "formation_energy_eV_per_atom": -0.259, "structure_is_from": "the Materials Project"}, {"formula": "LaAl", "space_group": "Cmcm", "share_of_atoms": 0.4, "formation_energy_eV_per_atom": -0.466, "structure_is_from": "the Materials Project"}, {"formula": "Fe", "share_of_atoms": 0.2}], "energy_above_that_mixture_meV_per_atom": 97}, "structure": {"cell": {"a": 14.574, "b": 6.965, "c": 10.474}, "sites": [["La", "4c", 0, 0.1361, 0.25], ["La", "8e", 0.3773, 0, 0], ["La", "8g", 0.2146, 0.747, 0.25], ["Fe", "8f", 0, 0.1511, 0.5505], ["Al", "4c", 0, 0.6402, 0.25], ["Al", "8e", 0.1536, 0, 0]], "relaxed_in": "r²SCAN", "before_relaxation": {"source": "a guess, made by putting other elements into another crystal's structure, and relaxing or resizing it with learned potentials", "space_group": "Cmcm", "cell": {"a": 14.497, "b": 6.977, "c": 10.518}, "sites": [["La", "4c", 0, 0.1323, 0.25], ["La", "8e", 0.3766, 0, 0], ["La", "8g", 0.2118, 0.7561, 0.25], ["Fe", "8f", 0, 0.1538, 0.5654], ["Al", "4c", 0, 0.6187, 0.25], ["Al", "8e", 0.1505, 0, 0]]}}, "notes_on_the_results": {"notes": ["DFT reaches this structure both by itself and after a learned potential has taken the relaxation's first steps. No distortion of lower symmetry was looked for, except any that an order of spins or orbitals brings, so the crystal may be unstable against one.", "In its magnetic order, a distortion strains the crystal by up to 0.3% and shifts atoms by up to 0.03 Å, which is averaged out in the structure that is given."]}, "run_times": {"relaxation_and_ground_state": ["The learned potential PET-OMat, first guess at the structure, which DFT may not use (20 atoms): 13 s on 4 vCPUs (AMD EPYC).", "r²SCAN single point, 3 runs (20 atoms): from 15 s (72 k-points, light settings) to 67 s (24 k-points, spin-polarised) on 4 vCPUs, summing to 1.7 min.", "r²SCAN single point, 23 runs (spin-polarised): from 9 s (20 atoms, 72 k-points, light settings) to 4.5 min (40 atoms, 96 k-points) on 16 vCPUs, summing to 19 min.", "r²SCAN relaxation, 5 runs (spin-polarised): from 26 s (20 atoms, 45 k-points, 5 steps) to 98 s (40 atoms, 36 k-points, 6 steps) on 16 vCPUs, summing to 6.7 min.", "r²SCAN single point with band energies (40 atoms, 96 k-points, bands at 87 k-points, spin-polarised): 4.0 min on 16 vCPUs (AMD EPYC).", "Together these used 8.1 vCPU-hours."]}}